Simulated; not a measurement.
{"formula": "Fe2Ni8Ge", "space_group": "C2/m", "property": "orbital make-up of the electronic states", "method": {"name": "r²SCAN, with Löwdin's projections of the states", "program": "our DFT code", "known_error": "In our tests on 61 crystals, our DFT code and VASP agreed within 0.05 eV on a centre and 1 point on a share nine times in ten, but another choice of orbitals often changes a share by 10 to 60% of itself, and typically moves a centre by 0.1 eV, or by 0.3 for an early metal's d and 0.7 for a metal's p."}, "notes": ["Our DFT code projects the states on free atoms' orbitals, made orthogonal by Löwdin's method, and our own script averages over energy, so counts and shares are approximate.", "A shell's centre is the mean energy of the middle 80% of its filled states, over all its element's atoms, and its marks are the means around their 10% and 90% points. Its count includes its share of the bonds, so a formally empty shell has one too.", "Energies are from the Fermi level, and states are counted down to −12 eV, or −17 for Ge 4s and Ge 4p. A shell may have gaps between its marks, so its centre is a mean and needn't be a level. Weight in a distant band can pull a mark far out, and the centre too.", "Densities of states are of both spins, and are converged to about 5%, except beside narrow peaks and in dips. Those at the Fermi level are averaged over about 0.1 eV, so beside a steep edge they take in its tail.", "The rest of the states lies in shells that aren't named, such as most elements' outer s, or in no orbital, as between the atoms. Most metals' empty p shells aren't projected on, so their neighbours' counts and shares take in part of that weight.", "The remaining notes are on the crystal's structure and ground state.", "r²SCAN puts the magnetic metals Cr, Fe and Co too low in energy beside many of their compounds, so one that has been made can seem unstable, most of all where that element is among its competing phases.", "r²SCAN can give a metal moments that are too large, or that the real one lacks, and can choose the wrong order."], "structure": {"cell": {"a": 12.671, "b": 3.552, "c": 5.571, "beta": 105.36}, "sites": [["Fe", "4i", 0.275, 0, 0.354], ["Ni", "4i", 0.0922, 0, 0.4554], ["Ni", "4i", 0.1809, 0, 0.9102], ["Ni", "4i", 0.3599, 0, 0.8129], ["Ni", "4i", 0.4549, 0, 0.276], ["Ge", "2a", 0, 0, 0]], "relaxed_in": "r²SCAN", "starting_structure": "a calculated one from the Alexandria database"}, "values": {"filled_shells": {"Fe 3d": {"electrons_per_atom": 6.6, "centre_eV": -3.48, "lower_mark_eV": -5.3, "upper_mark_eV": -1.2}, "Ni 3d": {"electrons_per_atom": 8.8, "centre_eV": -2.28, "lower_mark_eV": -4.2, "upper_mark_eV": -0.8}, "Ge 4s": {"electrons_per_atom": 1.5, "centre_eV": -10.01, "lower_mark_eV": -11.6, "upper_mark_eV": -4.1}, "Ge 4p": {"electrons_per_atom": 3.3, "centre_eV": -4.9, "lower_mark_eV": -7.3, "upper_mark_eV": -1.6}}, "states_at_the_fermi_level_per_eV_per_atom": 0.7, "mean_states_per_eV_per_atom_in_ranges_from_the_fermi_level": {"−1.5 to 0 eV": 1.5, "−0.3 to 0 eV": 0.69, "0 to 0.3 eV": 0.81, "0 to 1.5 eV": 0.71}, "shares_at_the_fermi_level_percent": {"Ni 3d": 69, "Fe 3d": 15, "Ge 4p": 4, "Ge 4s": 1, "the rest": 11}, "states_at_the_fermi_level_per_eV_per_atom_of_its_element": {"Fe 3d": 0.59, "Ni 3d": 0.66, "Ge 4s": 0.067, "Ge 4p": 0.28}}, "ground_state": {"method": "r²SCAN", "program": "our DFT code", "energy_above_hull_meV_per_atom": 60, "magnetic_order": "ferromagnetic"}, "notes_on_the_results": {"notes": ["Within 1.5 eV of the Fermi level the density of states, per eV and atom and averaged over about 0.1 eV, is highest (2.78) at −1.25 eV. Within 1.5 eV of the Fermi level it is lowest (0.60) at +0.90 eV."]}, "run_times": {"this_property": ["Our DFT code, r²SCAN single point with density of states (11 atoms, 700 k-points, 4,332-point k-mesh for the density of states, spin-polarised): 3.8 min on 16 vCPUs (AMD EPYC)."]}}